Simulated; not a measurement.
{"formula": "Ni2ZnAl2", "space_group": "P-3m1", "property": "relaxed structure and formation energy", "method": {"name": "r²SCAN", "program": "dft", "known_error": "On alloys and other crystals with few anions or none in our tests, it missed measured formation enthalpies by 0.05 eV per atom and volumes by 1.5% on average. Its competing phases and elements may have used any of our builds. Put on one zero, their energies agreed within 0.13 meV per atom in nine of ten, but about one magnetic run in fifty ended in another state."}, "notes": ["A learned potential took the relaxation's first steps, and DFT finished it. No distortion of lower symmetry was looked for, except any that an order of spins or orbitals brings, so the crystal may be unstable against one.", "The hull is built from a list of measured and predicted phases of these elements, in the same method. Most of those were relaxed by a learned potential and then loosely by DFT, which in a few left the potential's cell as it was.", "In our tests the cohesive energies of 22 transition metals missed by 0.4 eV per atom on average, and a compound carries its elements' errors in proportion.", "The states at the Fermi level are averaged over about 0.1 eV.", "The formation energy is relative to ferromagnetic fcc Ni, hcp Zn and fcc Al.", "Our list of phases has no other structure of this formula, so none was compared."], "structure": {"cell": {"a": 4.001, "c": 4.873}, "sites": [["Ni", "2d", "1/3", "2/3", 0.1518], ["Zn", "1a", 0, 0, 0], ["Al", "2d", "1/3", "2/3", 0.6521]], "relaxed_in": "r²SCAN", "before_relaxation": {"source": "a calculated one from the Alexandria database", "space_group": "P-3m1", "cell": {"a": 4.056, "c": 4.898}, "sites": [["Ni", "2d", "1/3", "2/3", 0.152], ["Zn", "1a", 0, 0, 0], ["Al", "2d", "1/3", "2/3", 0.6516]]}}, "values": {"formation_energy_eV_per_atom": -0.451, "energy_above_hull_meV_per_atom": 99, "cohesive_energy_eV_per_atom": 4.04, "band_gap_eV": 0.0, "states_at_fermi_level_per_eV_per_atom": 0.38, "unenhanced_sommerfeld_coefficient_mJ_per_K2_per_mol_of_atoms": 0.91, "density_g_per_cm3": 5.82, "volume_Å3_per_atom": 13.51, "magnetic_order": "none", "dimensions_of_bonding": 3, "is_polar": false, "nearest_neighbours_Å": {"Ni–Zn": 2.43, "Ni–Al": 2.44}, "neighbours": {"Ni": "3 Zn at 2.43 Å, 5 Al (2 at 2.44 and 3 at 2.50 Å) and 3 Ni at 2.74 Å", "Zn": "6 Ni at 2.43 Å and 6 Al at 2.87 Å", "Al": "5 Ni (2 at 2.44 and 3 at 2.50 Å), 3 Al at 2.74 Å and 3 Zn at 2.87 Å"}, "lowest_mixture_of_other_formulas": [{"formula": "NiAl", "space_group": "Pm-3m", "share_of_atoms": 0.509, "formation_energy_eV_per_atom": -0.676, "structure_is_from": "the Materials Project"}, {"formula": "Ni3Al4", "space_group": "Ia-3d", "share_of_atoms": 0.255, "formation_energy_eV_per_atom": -0.654, "structure_is_from": "the Materials Project"}, {"formula": "Ni2Zn11", "space_group": "I-43m", "share_of_atoms": 0.236, "formation_energy_eV_per_atom": -0.168, "structure_is_from": "the Materials Project"}], "energy_above_that_mixture_meV_per_atom": 99}, "notes_on_the_results": {"notes": ["No lower state came from starting with parallel spins."]}, "run_times": {"relaxation_and_ground_state": ["The learned potential PET-OMat, first guess at the structure, which DFT may not use (5 atoms): 6 s on 4 vCPUs (AMD EPYC).", "r²SCAN single point, 5 runs (5 atoms): from 6 s (144 k-points, spin-polarised) to 13 s (525 k-points, spin-polarised, light settings) on 4 vCPUs (Intel Xeon), summing to 43 s.", "r²SCAN relaxation (5 atoms, 648 k-points, 5 steps): 9 s on 4 vCPUs (Intel Xeon).", "r²SCAN single point with band energies (5 atoms, 800 k-points, bands at 376 k-points): 22 s on 4 vCPUs (Intel Xeon).", "Together these used 5.3 vCPU-minutes."]}}